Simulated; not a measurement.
{"formula": "RhAsS", "space_group": "Pmn2_1", "property": "spin–orbit splittings at the band edges", "method": {"name": "r²SCAN with spin–orbit coupling", "program": "dft", "known_error": "In our tests on 11 semiconductors with no atom heavier than tellurium, r²SCAN's split-off energies were typically 5% under the measured ones (in Carrier and Wei, arXiv:cond-mat/0403409), while its gaps are usually too narrow, and its spin splittings have had only one test against measurement (Sakano et al., arXiv:1205.3005)."}, "notes": ["The bands, and so the gap, were made self-consistent with spin–orbit coupling, with no atom moved.", "Coordinates of k are in the reciprocal axes of the conventional cell."], "caution": "The crystal's structure or ground state is in some doubt; see the notes after the results.", "values": {"r²SCAN_gap_without_the_coupling_eV": 0.29, "r²SCAN_gap_with_the_coupling_eV": 0.24, "valence_top_at": "near k = (0, 0.44, 0)", "conduction_bottom_at": "zone-boundary point k = (0.5, 0, 0.5)", "valence_spin_splitting_meV": 20, "conduction_spin_splitting_meV": 0, "conduction_spin_splitting_coefficient_α_eV_Å": "under 0.05"}, "measured": ["Measured on RhAsS (phase not stated): band gap 1.2 eV."], "structure": {"cell": {"a": 3.661, "b": 4.742, "c": 5.816}, "sites": [["Rh", "2a", 0, 0.247, 0], ["As", "2a", 0, 0.452, 0.3806], ["S", "2a", 0, 0.0611, 0.6187]], "relaxed_in": "r²SCAN", "starting_structure": "a calculated one from the Alexandria database"}, "ground_state": {"method": "r²SCAN", "program": "dft", "energy_above_hull_meV_per_atom": 33, "magnetic_order": "none"}, "notes_on_the_results": {"notes": ["Without the coupling, neither edge is a threefold level that lies clear of the other bands, so no split-off energy is given.", "Spins at the valence edge: the band's two branches lie 20 meV apart. The edge lies 0.076 Å⁻¹ from the zone-boundary point k = (0, 0.5, 0), where time reversal makes them meet, and 22 meV higher than the band there. That is more than the splitting, so the edge has been moved by something else, and no linear coefficient describes it. Close to that point the band's branches part by 2αk, with α of 0.22 eV Å along [1 0 0], 0.18 along [0 1 0], and next to nothing at right angles to both, which doesn't count as the edge's.", "Spins at the conduction edge: the band's two branches lie within 1 meV of each other. Near the zone-boundary point k = (0.5, 0, 0.5) they have no splitting that is linear in k, or one with a coefficient under 0.05 eV Å. The fit gives about 0.022, which is too small to be resolved here.", "The remaining notes are on the crystal's structure and ground state.", "The crystal lies 33 meV per atom above another structure of this formula, one built by analogy with a form of CoAsS, in space group Pca2_1.", "In r²SCAN, a gap as narrow as this crystal's is often half the real one, or less."]}, "run_times": {"this_property": ["r²SCAN+SOC single point with band energies (6 atoms, 144 k-points, with a search for the band edges over many further k-points): 16 s on 16 vCPUs (AMD EPYC)."]}}